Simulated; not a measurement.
{"material": "amorphous Si₀.₉Lu₀.₁O₁.₉₅ on GaN", "family": "amorphous insulators on GaN and silicon carbide", "design": {"channel": "GaN", "host": "Si", "guest": "Lu", "share": 0.1, "nitrogen": 0}, "what": "one periodic stack of amorphous Si₀.₉Lu₀.₁O₁.₉₅ and GaN(0001), with two interfaces", "formula": "Ga120Lu4H18N120O87Si36", "method": "Quenched from the melt with the learned potential PET-MAD, and partly relaxed in r²SCAN with the channel's inner planes held. The barriers use this stack's line-up, HSE06 edges for the channel, and dielectric-dependent PBE0 edges for the vibrating glass. The channel is two mirrored halves, whose backs are capped with hydrogen and face each other across a gap.", "check_against_measurements": {"summary": "Barriers for holes were compared with 18 photoemission values from three groups, mostly of simple oxides on GaN. A change of insulator within one group's values was 0.63 eV off, against 1.03 eV for predicting no change, but among the metal oxides alone it was hardly better than predicting no change. Barriers for electrons failed the same check (1.6 eV off, no better than no change), and oxynitrides, the interface's own dipole and the other properties are unchecked.", "properties": {"barrier for holes": {"bar": "missed, with an error in a change of 0.63 eV, where 0.5 was allowed and predicting no change gives 1.03", "least_change_taken_as_resolved": "0.65 eV"}}, "failed": {"barrier for electrons": "an error in a change of 1.63 eV, against a bar of 0.50 and 1.60 for predicting no change"}}, "known_limit": "Against 12 measured cases on GaN and SiC, ten of this method's conduction edges were within about 0.8 eV, as often high as low. MgO's was about 3 eV too low, and that of an oxide of Al and Ti 1.5 eV too high. So a change in the barrier for electrons between insulators was no better than predicting none.", "caveats": ["By our own rule, a cell is partly crystallised if its cations' strongest Bragg peak is over half a perfect crystal's. Glassy ones have 0.15 to 0.4 of it, and some lie between.", "The hybrid's gaps of these glasses can miss those of real films by about 2 eV either way. Silica's is 9.9 eV against a measured 8.9 (Afanas'ev and Stesmans, 2000), and MgO's barriers on GaN are 2.3 eV for holes and 0.1 for electrons, against a measured 1.2 and 2.8 (Supardan and colleagues, 2019)."], "against_photoemission": "This very pair wasn't compared. In the check's SiO₂ on GaN, the barrier for holes is within 0.1 eV of the median of 2 series of measurements (whose values span 1.2 eV). This design may miss by another amount.", "quench_ps": 13.8, "partly_crystallised": false, "strongest_bragg_peak_of_the_cations": 0.259, "barriers_ev": {"electrons": 4.095, "holes": 1.658}, "r2scan_gap_at_one_k_point_ev": 1.292, "largest_force_left_ev_angstrom": 0.098, "structure_from_learned_potential": {"lattice_angstrom": [[9.567, 5.524, 0.0], [-9.567, 5.524, 0.0], [0.0, 0.0, 47.1]], "sites_fractional": [["Ga", 0.997, 0.5011, 0.5969], ["Ga", 0.1676, 0.8345, 0.5968], ["Ga", 0.0047, 0.0042, 0.5982], ["Ga", 0.1684, 0.3365, 0.5962], ["Ga", 0.3305, 0.6622, 0.5918], ["Ga", 0.3437, 0.1686, 0.5979], ["Ga", 0.4992, 0.5006, 0.5913], ["Ga", 0.662, 0.8317, 0.5932], ["Ga", 0.4952, 0.9973, 0.5967], ["Ga", 0.6663, 0.3442, 0.5972], ["Ga", 0.8319, 0.6722, 0.5942], ["Ga", 0.8313, 0.1675, 0.5897], ["N", 0.1634, 0.6651, 0.5823], ["N", 0.3332, 0.9993, 0.5822], ["N", 0.1736, 0.1706, 0.5842], ["N", 0.33, 0.4974, 0.5799], ["N", 0.4974, 0.8331, 0.5807], ["N", 0.4996, 0.3334, 0.5807], ["N", 0.6658, 0.6705, 0.5791], ["N", 0.8331, 0.9998, 0.5832], ["N", 0.6638, 0.1698, 0.5841], ["N", 0.8339, 0.5047, 0.5822], ["N", 0.0031, 0.8391, 0.5828], ["N", 0.9985, 0.3336, 0.5822], ["Ga", 0.1653, 0.6668, 0.5406], ["Ga", 0.3329, 1.0, 0.5411], ["Ga", 0.1688, 0.1675, 0.5419], ["Ga", 0.3328, 0.4992, 0.5393], ["Ga", 0.4998, 0.8336, 0.5398], ["Ga", 0.4993, 0.3321, 0.5402], ["Ga", 0.6668, 0.667, 0.539], ["Ga", 0.8341, 0.9987, 0.5402], ["Ga", 0.6642, 0.1672, 0.5407], ["Ga", 0.8332, 0.5004, 0.5409], ["Ga", 0.0011, 0.8346, 0.5412], ["Ga", 0.0018, 0.3353, 0.5402], ["N", 0.0, 0.5, 0.527], ["N", 0.1667, 0.8333, 0.527], ["N", 0.0, 0.0, 0.527], ["N", 0.1667, 0.3333, 0.527], ["N", 0.3333, 0.6667, 0.527], ["N", 0.3333, 0.1667, 0.527], ["N", 0.5, 0.5, 0.527], ["N", 0.6667, 0.8333, 0.527], ["N", 0.5, 0.0, 0.527], ["N", 0.6667, 0.3333, 0.527], ["N", 0.8333, 0.6667, 0.527], ["N", 0.8333, 0.1667, 0.527], ["Ga", 0.0, 0.5, 0.4854], ["Ga", 0.1667, 0.8333, 0.4854], ["Ga", 0.0, 0.0, 0.4854], ["Ga", 0.1667, 0.3333, 0.4854], ["Ga", 0.3333, 0.6667, 0.4854], ["Ga", 0.3333, 0.1667, 0.4854], ["Ga", 0.5, 0.5, 0.4854], ["Ga", 0.6667, 0.8333, 0.4854], ["Ga", 0.5, 0.0, 0.4854], ["Ga", 0.6667, 0.3333, 0.4854], ["Ga", 0.8333, 0.6667, 0.4854], ["Ga", 0.8333, 0.1667, 0.4854], ["N", 0.1667, 0.6667, 0.4718], ["N", 0.3333, 1.0, 0.4718], ["N", 0.1667, 0.1667, 0.4718], ["N", 0.3333, 0.5, 0.4718], ["N", 0.5, 0.8333, 0.4718], ["N", 0.5, 0.3333, 0.4718], ["N", 0.6667, 0.6667, 0.4718], ["N", 0.8333, 1.0, 0.4718], ["N", 0.6667, 0.1667, 0.4718], ["N", 0.8333, 0.5, 0.4718], ["N", 0.0, 0.8333, 0.4718], ["N", 1.0, 0.3333, 0.4718], ["Ga", 0.1667, 0.6667, 0.4303], ["Ga", 0.3333, 1.0, 0.4303], ["Ga", 0.1667, 0.1667, 0.4303], ["Ga", 0.3333, 0.5, 0.4303], ["Ga", 0.5, 0.8333, 0.4303], ["Ga", 0.5, 0.3333, 0.4303], ["Ga", 0.6667, 0.6667, 0.4303], ["Ga", 0.8333, 1.0, 0.4303], ["Ga", 0.6667, 0.1667, 0.4303], ["Ga", 0.8333, 0.5, 0.4303], ["Ga", 0.0, 0.8333, 0.4303], ["Ga", 1.0, 0.3333, 0.4303], ["N", 0.0, 0.5, 0.4167], ["N", 0.1667, 0.8333, 0.4167], ["N", 0.0, 0.0, 0.4167], ["N", 0.1667, 0.3333, 0.4167], ["N", 0.3333, 0.6667, 0.4167], ["N", 0.3333, 0.1667, 0.4167], ["N", 0.5, 0.5, 0.4167], ["N", 0.6667, 0.8333, 0.4167], ["N", 0.5, 0.0, 0.4167], ["N", 0.6667, 0.3333, 0.4167], ["N", 0.8333, 0.6667, 0.4167], ["N", 0.8333, 0.1667, 0.4167], ["Ga", 0.0, 0.5, 0.3751], ["Ga", 0.1667, 0.8333, 0.3751], ["Ga", 0.0, 0.0, 0.3751], ["Ga", 0.1667, 0.3333, 0.3751], ["Ga", 0.3333, 0.6667, 0.3751], ["Ga", 0.3333, 0.1667, 0.3751], ["Ga", 0.5, 0.5, 0.3751], ["Ga", 0.6667, 0.8333, 0.3751], ["Ga", 0.5, 0.0, 0.3751], ["Ga", 0.6667, 0.3333, 0.3751], ["Ga", 0.8333, 0.6667, 0.3751], ["Ga", 0.8333, 0.1667, 0.3751], ["N", 0.1667, 0.6667, 0.3615], ["N", 0.3333, 1.0, 0.3615], ["N", 0.1667, 0.1667, 0.3615], ["N", 0.3333, 0.5, 0.3615], ["N", 0.5, 0.8333, 0.3615], ["N", 0.5, 0.3333, 0.3615], ["N", 0.6667, 0.6667, 0.3615], ["N", 0.8333, 1.0, 0.3615], ["N", 0.6667, 0.1667, 0.3615], ["N", 0.8333, 0.5, 0.3615], ["N", 0.0, 0.8333, 0.3615], ["N", 1.0, 0.3333, 0.3615], ["H", 0.3333, 1.0, 0.3399], ["H", 0.1667, 0.1667, 0.3399], ["H", 0.3333, 0.5, 0.3399], ["H", 0.5, 0.8333, 0.3399], ["H", 0.6667, 0.6667, 0.3399], ["H", 0.6667, 0.1667, 0.3399], ["H", 0.8333, 0.5, 0.3399], ["H", 0.0, 0.8333, 0.3399], ["H", 1.0, 0.3333, 0.3399], ["Ga", 0.0021, 0.5015, 0.9976], ["Ga", 0.1755, 0.8351, 0.998], ["Ga", 0.0052, 0.0018, 0.0066], ["Ga", 0.1634, 0.3322, 0.9976], ["Ga", 0.3398, 0.6667, 0.9996], ["Ga", 0.3359, 0.1689, 0.9999], ["Ga", 0.4996, 0.4996, 0.0056], ["Ga", 0.6678, 0.8394, 0.0013], ["Ga", 0.5037, 0.006, 0.9995], ["Ga", 0.6716, 0.3391, 0.0013], ["Ga", 0.8391, 0.6679, 0.9985], ["Ga", 0.8392, 0.1741, 0.001], ["N", 0.1723, 0.667, 0.0123], ["N", 0.3375, 0.0034, 0.0133], ["N", 0.1692, 0.1694, 0.0141], ["N", 0.331, 0.4958, 0.014], ["N", 0.5021, 0.8379, 0.014], ["N", 0.5005, 0.3343, 0.0149], ["N", 0.6693, 0.6705, 0.0122], ["N", 0.8364, 0.0017, 0.0137], ["N", 0.6706, 0.1713, 0.014], ["N", 0.8384, 0.5062, 0.0141], ["N", 0.0068, 0.8347, 0.0132], ["N", 0.0017, 0.3364, 0.0144], ["Ga", 0.1668, 0.6659, 0.054], ["Ga", 0.3338, 0.0001, 0.0546], ["Ga", 0.1689, 0.1694, 0.0556], ["Ga", 0.3311, 0.499, 0.0555], ["Ga", 0.4992, 0.8339, 0.0552], ["Ga", 0.5, 0.3321, 0.0561], ["Ga", 0.6685, 0.6679, 0.0553], ["Ga", 0.833, 0.0009, 0.056], ["Ga", 0.6669, 0.1672, 0.0552], ["Ga", 0.8349, 0.5007, 0.0549], ["Ga", 0.0015, 0.8319, 0.0553], ["Ga", 0.0006, 0.3346, 0.0549], ["N", 0.0, 0.5, 0.0687], ["N", 0.1667, 0.8333, 0.0687], ["N", 0.0, 0.0, 0.0687], ["N", 0.1667, 0.3333, 0.0687], ["N", 0.3333, 0.6667, 0.0687], ["N", 0.3333, 0.1667, 0.0687], ["N", 0.5, 0.5, 0.0687], ["N", 0.6667, 0.8333, 0.0687], ["N", 0.5, 0.0, 0.0687], ["N", 0.6667, 0.3333, 0.0687], ["N", 0.8333, 0.6667, 0.0687], ["N", 0.8333, 0.1667, 0.0687], ["Ga", 0.0, 0.5, 0.1103], ["Ga", 0.1667, 0.8333, 0.1103], ["Ga", 0.0, 0.0, 0.1103], ["Ga", 0.1667, 0.3333, 0.1103], ["Ga", 0.3333, 0.6667, 0.1103], ["Ga", 0.3333, 0.1667, 0.1103], ["Ga", 0.5, 0.5, 0.1103], ["Ga", 0.6667, 0.8333, 0.1103], ["Ga", 0.5, 0.0, 0.1103], ["Ga", 0.6667, 0.3333, 0.1103], ["Ga", 0.8333, 0.6667, 0.1103], ["Ga", 0.8333, 0.1667, 0.1103], ["N", 0.1667, 0.6667, 0.1239], ["N", 0.3333, 1.0, 0.1239], ["N", 0.1667, 0.1667, 0.1239], ["N", 0.3333, 0.5, 0.1239], ["N", 0.5, 0.8333, 0.1239], ["N", 0.5, 0.3333, 0.1239], ["N", 0.6667, 0.6667, 0.1239], ["N", 0.8333, 1.0, 0.1239], ["N", 0.6667, 0.1667, 0.1239], ["N", 0.8333, 0.5, 0.1239], ["N", 0.0, 0.8333, 0.1239], ["N", 1.0, 0.3333, 0.1239], ["Ga", 0.1667, 0.6667, 0.1654], ["Ga", 0.3333, 1.0, 0.1654], ["Ga", 0.1667, 0.1667, 0.1654], ["Ga", 0.3333, 0.5, 0.1654], ["Ga", 0.5, 0.8333, 0.1654], ["Ga", 0.5, 0.3333, 0.1654], ["Ga", 0.6667, 0.6667, 0.1654], ["Ga", 0.8333, 1.0, 0.1654], ["Ga", 0.6667, 0.1667, 0.1654], ["Ga", 0.8333, 0.5, 0.1654], ["Ga", 0.0, 0.8333, 0.1654], ["Ga", 1.0, 0.3333, 0.1654], ["N", 0.0, 0.5, 0.179], ["N", 0.1667, 0.8333, 0.179], ["N", 0.0, 0.0, 0.179], ["N", 0.1667, 0.3333, 0.179], ["N", 0.3333, 0.6667, 0.179], ["N", 0.3333, 0.1667, 0.179], ["N", 0.5, 0.5, 0.179], ["N", 0.6667, 0.8333, 0.179], ["N", 0.5, 0.0, 0.179], ["N", 0.6667, 0.3333, 0.179], ["N", 0.8333, 0.6667, 0.179], ["N", 0.8333, 0.1667, 0.179], ["Ga", 0.0, 0.5, 0.2206], ["Ga", 0.1667, 0.8333, 0.2206], ["Ga", 0.0, 0.0, 0.2206], ["Ga", 0.1667, 0.3333, 0.2206], ["Ga", 0.3333, 0.6667, 0.2206], ["Ga", 0.3333, 0.1667, 0.2206], ["Ga", 0.5, 0.5, 0.2206], ["Ga", 0.6667, 0.8333, 0.2206], ["Ga", 0.5, 0.0, 0.2206], ["Ga", 0.6667, 0.3333, 0.2206], ["Ga", 0.8333, 0.6667, 0.2206], ["Ga", 0.8333, 0.1667, 0.2206], ["N", 0.1667, 0.6667, 0.2342], ["N", 0.3333, 1.0, 0.2342], ["N", 0.1667, 0.1667, 0.2342], ["N", 0.3333, 0.5, 0.2342], ["N", 0.5, 0.8333, 0.2342], ["N", 0.5, 0.3333, 0.2342], ["N", 0.6667, 0.6667, 0.2342], ["N", 0.8333, 1.0, 0.2342], ["N", 0.6667, 0.1667, 0.2342], ["N", 0.8333, 0.5, 0.2342], ["N", 0.0, 0.8333, 0.2342], ["N", 1.0, 0.3333, 0.2342], ["H", 0.3333, 1.0, 0.2558], ["H", 0.1667, 0.1667, 0.2558], ["H", 0.3333, 0.5, 0.2558], ["H", 0.5, 0.8333, 0.2558], ["H", 0.6667, 0.6667, 0.2558], ["H", 0.6667, 0.1667, 0.2558], ["H", 0.8333, 0.5, 0.2558], ["H", 0.0, 0.8333, 0.2558], ["H", 1.0, 0.3333, 0.2558], ["Si", 0.3402, 0.1791, 0.9289], ["Si", 0.7417, 0.182, 0.8961], ["O", 0.8836, 0.971, 0.7442], ["O", 0.4648, 0.2399, 0.8154], ["O", 0.617, 0.6248, 0.9448], ["O", 0.1784, 0.213, 0.6772], ["O", 0.4474, 0.456, 0.8262], ["O", 0.2773, 0.0018, 0.7951], ["O", 0.514, 0.7441, 0.9132], ["O", 0.2115, 0.5847, 0.7757], ["Si", 0.83, 0.5347, 0.8462], ["Si", 0.36, 0.6876, 0.8994], ["O", 0.1761, 0.4273, 0.817], ["Si", 0.6777, 0.0271, 0.9479], ["O", 0.6937, 0.3277, 0.7867], ["O", 0.1632, 0.6677, 0.7264], ["Si", 0.5415, 0.7167, 0.945], ["O", 0.2654, 0.5173, 0.9065], ["O", 0.9732, 0.4825, 0.6348], ["O", 0.691, 0.0342, 0.9141], ["O", 0.1655, 0.5675, 0.6748], ["Lu", 0.0132, 0.3294, 0.8467], ["O", 0.0673, 0.7684, 0.9132], ["O", 0.742, 0.5132, 0.9186], ["O", 0.8304, 0.7455, 0.7743], ["O", 0.4055, 0.1612, 0.6342], ["O", 0.6706, 0.8692, 0.7096], ["Si", 0.4799, 0.811, 0.6471], ["O", 0.7449, 0.2826, 0.9227], ["O", 0.8695, 0.7104, 0.9612], ["O", 0.6646, 0.8716, 0.9592], ["Si", 0.3219, 0.3372, 0.6897], ["O", 0.8017, 0.7128, 0.63], ["O", 0.4806, 0.1106, 0.7561], ["O", 0.8275, 0.1651, 0.8257], ["O", 0.5035, 0.9526, 0.6338], ["O", 0.1851, 0.1178, 0.8301], ["Si", 0.9715, 0.7855, 0.8902], ["O", 0.6404, 0.646, 0.6751], ["O", 0.2609, 0.2561, 0.9151], ["O", 0.0624, 0.9262, 0.8718], ["Si", 0.1423, 0.8306, 0.6676], ["O", 0.3001, 0.7804, 0.9128], ["O", 0.8383, 0.7725, 0.908], ["O", 0.8896, 0.4058, 0.6878], ["O", 0.0127, 0.0539, 0.635], ["Si", 0.5093, 0.7474, 0.8421], ["O", 0.7094, 0.294, 0.7314], ["O", 0.5124, 0.5298, 0.6291], ["Si", 0.2971, 0.5383, 0.7974], ["O", 0.4314, 0.7692, 0.6787], ["O", 0.9094, 0.2578, 0.8907], ["O", 0.3475, 0.6605, 0.6325], ["Si", 0.6483, 0.661, 0.6422], ["O", 0.9819, 0.4834, 0.9601], ["O", 0.1298, 0.3153, 0.9609], ["O", 0.4537, 0.3334, 0.6766], ["O", 0.7232, 0.4949, 0.7029], ["Si", 0.3656, 0.3514, 0.7568], ["Si", 0.1854, 0.6986, 0.7606], ["Lu", 0.6003, 0.4572, 0.8003], ["O", 0.3366, 0.4837, 0.6786], ["O", 0.6353, 0.9084, 0.8394], ["Lu", 0.994, 0.3398, 0.9358], ["O", 0.1063, 0.9501, 0.6753], ["O", 0.5771, 0.6073, 0.7258], ["O", 0.3227, 0.1784, 0.9625], ["Si", 0.3021, 0.1516, 0.8059], ["O", 0.6591, 0.4697, 0.8505], ["O", 0.9225, 0.0247, 0.6877], ["Si", 0.9465, 0.7338, 0.7942], ["O", 0.6552, 0.3803, 0.6343], ["O", 0.8368, 0.5957, 0.8131], ["O", 0.2671, 0.8482, 0.6885], ["O", 0.6497, 0.3725, 0.9652], ["O", 0.5419, 0.0217, 0.9613], ["O", 0.8429, 0.7708, 0.7103], ["Si", 0.4062, 0.9904, 0.7811], ["Si", 0.5278, 0.2742, 0.655], ["O", 0.9185, 0.01, 0.8462], ["O", 0.6231, 0.795, 0.7623], ["Si", 0.6562, 0.3565, 0.9318], ["Si", 0.2973, 0.7303, 0.7031], ["Si", 0.558, 0.7444, 0.7307], ["O", 0.0524, 0.7063, 0.7754], ["O", 0.6403, 0.1617, 0.8708], ["Si", 0.7883, 0.8675, 0.7697], ["O", 0.1639, 0.3158, 0.8702], ["O", 0.522, 0.0131, 0.8035], ["Si", 0.0566, 0.06, 0.6677], ["O", 0.216, 0.8391, 0.961], ["O", 0.1831, 0.835, 0.6347], ["Si", 0.2799, 0.3794, 0.8935], ["O", 0.0102, 0.8603, 0.8166], ["O", 0.3151, 0.3315, 0.7242], ["O", 0.3266, 0.8464, 0.764], ["O", 0.39, 0.7202, 0.8657], ["Si", 0.9983, 0.5298, 0.6673], ["O", 0.2723, 0.2211, 0.7775], ["O", 0.8156, 0.9562, 0.7974], ["O", 0.6016, 0.6776, 0.8534], ["Si", 0.2211, 0.8564, 0.9273], ["Si", 0.2564, 0.5172, 0.6543], ["Si", 0.7717, 0.6568, 0.9336], ["Si", 0.5308, 0.5085, 0.8553], ["Si", 0.8355, 0.9151, 0.712], ["O", 0.8261, 0.1469, 0.9616], ["Si", 0.7001, 0.6246, 0.7043], ["O", 0.9192, 0.6609, 0.867], ["O", 0.6199, 0.7992, 0.6351], ["O", 0.1724, 0.3927, 0.6328], ["Si", 0.046, 0.9796, 0.841], ["O", 0.3827, 0.4879, 0.7737], ["O", 0.005, 0.6761, 0.6733], ["Lu", 0.6434, 0.1936, 0.8272], ["O", 0.2831, 0.0189, 0.918], ["O", 0.6149, 0.2373, 0.6787], ["O", 0.5273, 0.3697, 0.7569], ["O", 0.4443, 0.4512, 0.8838], ["Si", 0.6062, 0.2687, 0.7577], ["O", 0.5019, 0.2692, 0.9187], ["O", 0.4018, 0.7144, 0.7268], ["O", 0.8693, 0.4164, 0.8438], ["Si", 0.7926, 0.0065, 0.8278], ["O", 0.4235, 0.6807, 0.8128], ["O", 0.4076, 0.6526, 0.9648], ["Si", 0.7329, 0.3541, 0.6996]]}, "structure_after_r2scan": {"lattice_angstrom": [[9.567, 5.524, 0.0], [-9.567, 5.524, 0.0], [0.0, 0.0, 47.1]], "sites_fractional": [["Ga", 0.9952, 0.4995, 0.5968], ["Ga", 0.1659, 0.8326, 0.5972], ["Ga", 0.0027, 0.0031, 0.5983], ["Ga", 0.1664, 0.335, 0.5962], ["Ga", 0.3285, 0.6605, 0.5921], ["Ga", 0.3417, 0.1666, 0.5978], ["Ga", 0.4969, 0.4983, 0.5915], ["Ga", 0.6601, 0.8298, 0.5938], ["Ga", 0.4936, 0.9954, 0.5971], ["Ga", 0.6645, 0.3426, 0.5975], ["Ga", 0.8301, 0.6706, 0.5947], ["Ga", 0.8307, 0.167, 0.5905], ["N", 0.1621, 0.6638, 0.5823], ["N", 0.3317, 0.9972, 0.5823], ["N", 0.1716, 0.1691, 0.5841], ["N", 0.3285, 0.4964, 0.5799], ["N", 0.4959, 0.8312, 0.5809], ["N", 0.4981, 0.3318, 0.5807], ["N", 0.6642, 0.6693, 0.5793], ["N", 0.8309, 0.9985, 0.5832], ["N", 0.6624, 0.1682, 0.5843], ["N", 0.832, 0.5034, 0.5823], ["N", 0.0014, 0.8376, 0.5831], ["N", 0.9974, 0.3328, 0.582], ["Ga", 0.1652, 0.6667, 0.5408], ["Ga", 0.3327, 0.9997, 0.5412], ["Ga", 0.1687, 0.1674, 0.5419], ["Ga", 0.3326, 0.4992, 0.5394], ["Ga", 0.4996, 0.8334, 0.54], ["Ga", 0.4993, 0.3321, 0.5403], ["Ga", 0.6668, 0.667, 0.5393], ["Ga", 0.8337, 0.9985, 0.5404], ["Ga", 0.6641, 0.1671, 0.541], ["Ga", 0.8329, 0.5004, 0.5411], ["Ga", 0.0008, 0.8343, 0.5414], ["Ga", 0.0014, 0.335, 0.5403], ["N", 0.0, 0.5, 0.527], ["N", 0.1667, 0.8333, 0.527], ["N", 0.0, 0.0, 0.527], ["N", 0.1667, 0.3333, 0.527], ["N", 0.3333, 0.6667, 0.527], ["N", 0.3333, 0.1667, 0.527], ["N", 0.5, 0.5, 0.527], ["N", 0.6667, 0.8333, 0.527], ["N", 0.5, 0.0, 0.527], ["N", 0.6667, 0.3333, 0.527], ["N", 0.8333, 0.6667, 0.527], ["N", 0.8333, 0.1667, 0.527], ["Ga", 0.0, 0.5, 0.4854], ["Ga", 0.1667, 0.8333, 0.4854], ["Ga", 0.0, 0.0, 0.4854], ["Ga", 0.1667, 0.3333, 0.4854], ["Ga", 0.3333, 0.6667, 0.4854], ["Ga", 0.3333, 0.1667, 0.4854], ["Ga", 0.5, 0.5, 0.4854], ["Ga", 0.6667, 0.8333, 0.4854], ["Ga", 0.5, 0.0, 0.4854], ["Ga", 0.6667, 0.3333, 0.4854], ["Ga", 0.8333, 0.6667, 0.4854], ["Ga", 0.8333, 0.1667, 0.4854], ["N", 0.1667, 0.6667, 0.4718], ["N", 0.3333, 1.0, 0.4718], ["N", 0.1667, 0.1667, 0.4718], ["N", 0.3333, 0.5, 0.4718], ["N", 0.5, 0.8333, 0.4718], ["N", 0.5, 0.3333, 0.4718], ["N", 0.6667, 0.6667, 0.4718], ["N", 0.8333, 1.0, 0.4718], ["N", 0.6667, 0.1667, 0.4718], ["N", 0.8333, 0.5, 0.4718], ["N", 0.0, 0.8333, 0.4718], ["N", 1.0, 0.3333, 0.4718], ["Ga", 0.1667, 0.6667, 0.4303], ["Ga", 0.3333, 1.0, 0.4303], ["Ga", 0.1667, 0.1667, 0.4303], ["Ga", 0.3333, 0.5, 0.4303], ["Ga", 0.5, 0.8333, 0.4303], ["Ga", 0.5, 0.3333, 0.4303], ["Ga", 0.6667, 0.6667, 0.4303], ["Ga", 0.8333, 1.0, 0.4303], ["Ga", 0.6667, 0.1667, 0.4303], ["Ga", 0.8333, 0.5, 0.4303], ["Ga", 0.0, 0.8333, 0.4303], ["Ga", 1.0, 0.3333, 0.4303], ["N", 0.0, 0.5, 0.4167], ["N", 0.1667, 0.8333, 0.4167], ["N", 0.0, 0.0, 0.4167], ["N", 0.1667, 0.3333, 0.4167], ["N", 0.3333, 0.6667, 0.4167], ["N", 0.3333, 0.1667, 0.4167], ["N", 0.5, 0.5, 0.4167], ["N", 0.6667, 0.8333, 0.4167], ["N", 0.5, 0.0, 0.4167], ["N", 0.6667, 0.3333, 0.4167], ["N", 0.8333, 0.6667, 0.4167], ["N", 0.8333, 0.1667, 0.4167], ["Ga", 0.0, 0.5, 0.3751], ["Ga", 0.1667, 0.8333, 0.3751], ["Ga", 0.0, 0.0, 0.3751], ["Ga", 0.1667, 0.3333, 0.3751], ["Ga", 0.3333, 0.6667, 0.3751], ["Ga", 0.3333, 0.1667, 0.3751], ["Ga", 0.5, 0.5, 0.3751], ["Ga", 0.6667, 0.8333, 0.3751], ["Ga", 0.5, 0.0, 0.3751], ["Ga", 0.6667, 0.3333, 0.3751], ["Ga", 0.8333, 0.6667, 0.3751], ["Ga", 0.8333, 0.1667, 0.3751], ["N", 0.1667, 0.6667, 0.3615], ["N", 0.3333, 1.0, 0.3615], ["N", 0.1667, 0.1667, 0.3615], ["N", 0.3333, 0.5, 0.3615], ["N", 0.5, 0.8333, 0.3615], ["N", 0.5, 0.3333, 0.3615], ["N", 0.6667, 0.6667, 0.3615], ["N", 0.8333, 1.0, 0.3615], ["N", 0.6667, 0.1667, 0.3615], ["N", 0.8333, 0.5, 0.3615], ["N", 0.0, 0.8333, 0.3615], ["N", 1.0, 0.3333, 0.3615], ["H", 0.3333, 1.0, 0.3399], ["H", 0.1667, 0.1667, 0.3399], ["H", 0.3333, 0.5, 0.3399], ["H", 0.5, 0.8333, 0.3399], ["H", 0.6667, 0.6667, 0.3399], ["H", 0.6667, 0.1667, 0.3399], ["H", 0.8333, 0.5, 0.3399], ["H", 0.0, 0.8333, 0.3399], ["H", 1.0, 0.3333, 0.3399], ["Ga", 0.0024, 0.5, 0.9975], ["Ga", 0.1758, 0.8338, 0.9979], ["Ga", 0.0057, 0.0016, 0.0058], ["Ga", 0.163, 0.3303, 0.9978], ["Ga", 0.3394, 0.6658, 0.9998], ["Ga", 0.3362, 0.1676, 0.9999], ["Ga", 0.4997, 0.4999, 0.0044], ["Ga", 0.6678, 0.8379, 0.0012], ["Ga", 0.504, 0.0047, 0.9996], ["Ga", 0.6715, 0.338, 0.0014], ["Ga", 0.839, 0.6669, 0.9985], ["Ga", 0.8392, 0.173, 0.0006], ["N", 0.1722, 0.6661, 0.0125], ["N", 0.3377, 0.0018, 0.0134], ["N", 0.17, 0.1681, 0.0142], ["N", 0.3311, 0.4949, 0.0141], ["N", 0.5028, 0.8369, 0.0141], ["N", 0.5005, 0.3346, 0.0146], ["N", 0.6695, 0.6699, 0.0124], ["N", 0.8366, 0.0006, 0.0136], ["N", 0.671, 0.1705, 0.0141], ["N", 0.8387, 0.5052, 0.0139], ["N", 0.0072, 0.8343, 0.0129], ["N", 0.0013, 0.3348, 0.0144], ["Ga", 0.1667, 0.6658, 0.054], ["Ga", 0.3339, 0.9998, 0.0545], ["Ga", 0.1687, 0.1691, 0.0554], ["Ga", 0.3313, 0.4988, 0.0553], ["Ga", 0.4993, 0.8339, 0.0551], ["Ga", 0.4999, 0.3324, 0.0557], ["Ga", 0.6681, 0.6676, 0.0551], ["Ga", 0.8331, 0.0009, 0.0557], ["Ga", 0.667, 0.1671, 0.055], ["Ga", 0.8351, 0.5007, 0.0547], ["Ga", 0.0017, 0.832, 0.055], ["Ga", 0.0004, 0.3344, 0.0548], ["N", 0.0, 0.5, 0.0687], ["N", 0.1667, 0.8333, 0.0687], ["N", 0.0, 0.0, 0.0687], ["N", 0.1667, 0.3333, 0.0687], ["N", 0.3333, 0.6667, 0.0687], ["N", 0.3333, 0.1667, 0.0687], ["N", 0.5, 0.5, 0.0687], ["N", 0.6667, 0.8333, 0.0687], ["N", 0.5, 0.0, 0.0687], ["N", 0.6667, 0.3333, 0.0687], ["N", 0.8333, 0.6667, 0.0687], ["N", 0.8333, 0.1667, 0.0687], ["Ga", 0.0, 0.5, 0.1103], ["Ga", 0.1667, 0.8333, 0.1103], ["Ga", 0.0, 0.0, 0.1103], ["Ga", 0.1667, 0.3333, 0.1103], ["Ga", 0.3333, 0.6667, 0.1103], ["Ga", 0.3333, 0.1667, 0.1103], ["Ga", 0.5, 0.5, 0.1103], ["Ga", 0.6667, 0.8333, 0.1103], ["Ga", 0.5, 0.0, 0.1103], ["Ga", 0.6667, 0.3333, 0.1103], ["Ga", 0.8333, 0.6667, 0.1103], ["Ga", 0.8333, 0.1667, 0.1103], ["N", 0.1667, 0.6667, 0.1239], ["N", 0.3333, 1.0, 0.1239], ["N", 0.1667, 0.1667, 0.1239], ["N", 0.3333, 0.5, 0.1239], ["N", 0.5, 0.8333, 0.1239], ["N", 0.5, 0.3333, 0.1239], ["N", 0.6667, 0.6667, 0.1239], ["N", 0.8333, 1.0, 0.1239], ["N", 0.6667, 0.1667, 0.1239], ["N", 0.8333, 0.5, 0.1239], ["N", 0.0, 0.8333, 0.1239], ["N", 1.0, 0.3333, 0.1239], ["Ga", 0.1667, 0.6667, 0.1654], ["Ga", 0.3333, 1.0, 0.1654], ["Ga", 0.1667, 0.1667, 0.1654], ["Ga", 0.3333, 0.5, 0.1654], ["Ga", 0.5, 0.8333, 0.1654], ["Ga", 0.5, 0.3333, 0.1654], ["Ga", 0.6667, 0.6667, 0.1654], ["Ga", 0.8333, 1.0, 0.1654], ["Ga", 0.6667, 0.1667, 0.1654], ["Ga", 0.8333, 0.5, 0.1654], ["Ga", 0.0, 0.8333, 0.1654], ["Ga", 1.0, 0.3333, 0.1654], ["N", 0.0, 0.5, 0.179], ["N", 0.1667, 0.8333, 0.179], ["N", 0.0, 0.0, 0.179], ["N", 0.1667, 0.3333, 0.179], ["N", 0.3333, 0.6667, 0.179], ["N", 0.3333, 0.1667, 0.179], ["N", 0.5, 0.5, 0.179], ["N", 0.6667, 0.8333, 0.179], ["N", 0.5, 0.0, 0.179], ["N", 0.6667, 0.3333, 0.179], ["N", 0.8333, 0.6667, 0.179], ["N", 0.8333, 0.1667, 0.179], ["Ga", 0.0, 0.5, 0.2206], ["Ga", 0.1667, 0.8333, 0.2206], ["Ga", 0.0, 0.0, 0.2206], ["Ga", 0.1667, 0.3333, 0.2206], ["Ga", 0.3333, 0.6667, 0.2206], ["Ga", 0.3333, 0.1667, 0.2206], ["Ga", 0.5, 0.5, 0.2206], ["Ga", 0.6667, 0.8333, 0.2206], ["Ga", 0.5, 0.0, 0.2206], ["Ga", 0.6667, 0.3333, 0.2206], ["Ga", 0.8333, 0.6667, 0.2206], ["Ga", 0.8333, 0.1667, 0.2206], ["N", 0.1667, 0.6667, 0.2342], ["N", 0.3333, 1.0, 0.2342], ["N", 0.1667, 0.1667, 0.2342], ["N", 0.3333, 0.5, 0.2342], ["N", 0.5, 0.8333, 0.2342], ["N", 0.5, 0.3333, 0.2342], ["N", 0.6667, 0.6667, 0.2342], ["N", 0.8333, 1.0, 0.2342], ["N", 0.6667, 0.1667, 0.2342], ["N", 0.8333, 0.5, 0.2342], ["N", 0.0, 0.8333, 0.2342], ["N", 1.0, 0.3333, 0.2342], ["H", 0.3333, 1.0, 0.2558], ["H", 0.1667, 0.1667, 0.2558], ["H", 0.3333, 0.5, 0.2558], ["H", 0.5, 0.8333, 0.2558], ["H", 0.6667, 0.6667, 0.2558], ["H", 0.6667, 0.1667, 0.2558], ["H", 0.8333, 0.5, 0.2558], ["H", 0.0, 0.8333, 0.2558], ["H", 1.0, 0.3333, 0.2558], ["Si", 0.3396, 0.1673, 0.9289], ["Si", 0.7393, 0.1749, 0.8959], ["O", 0.8784, 0.9619, 0.7444], ["O", 0.4585, 0.2318, 0.8148], ["O", 0.6143, 0.6187, 0.9457], ["O", 0.1714, 0.2068, 0.677], ["O", 0.4452, 0.4476, 0.8263], ["O", 0.2705, 0.993, 0.7953], ["O", 0.5097, 0.736, 0.9135], ["O", 0.2038, 0.5798, 0.7768], ["Si", 0.8275, 0.5258, 0.8461], ["Si", 0.3551, 0.6747, 0.8996], ["O", 0.1726, 0.4169, 0.817], ["Si", 0.6771, 0.0231, 0.9479], ["O", 0.6875, 0.3206, 0.7863], ["O", 0.1564, 0.6577, 0.7266], ["Si", 0.5401, 0.7118, 0.9452], ["O", 0.2634, 0.5047, 0.9074], ["O", 0.9662, 0.4776, 0.6345], ["O", 0.6865, 0.0276, 0.9141], ["O", 0.1568, 0.5594, 0.6745], ["Lu", 0.008, 0.3146, 0.8464], ["O", 0.0616, 0.7616, 0.9134], ["O", 0.7373, 0.5064, 0.9187], ["O", 0.8204, 0.7352, 0.7749], ["O", 0.3991, 0.157, 0.6341], ["O", 0.6653, 0.8626, 0.7098], ["Si", 0.4741, 0.8054, 0.6475], ["O", 0.7478, 0.279, 0.9225], ["O", 0.8665, 0.7052, 0.9612], ["O", 0.6631, 0.8672, 0.9593], ["Si", 0.3144, 0.3306, 0.6897], ["O", 0.7958, 0.7052, 0.6307], ["O", 0.4735, 0.1031, 0.7562], ["O", 0.8165, 0.1542, 0.8254], ["O", 0.4984, 0.9472, 0.6341], ["O", 0.1797, 0.1107, 0.8302], ["Si", 0.9662, 0.7777, 0.89], ["O", 0.6312, 0.6379, 0.6753], ["O", 0.2611, 0.2458, 0.9156], ["O", 0.0562, 0.9185, 0.8717], ["Si", 0.1362, 0.8236, 0.6678], ["O", 0.2905, 0.7635, 0.913], ["O", 0.8335, 0.7655, 0.908], ["O", 0.8814, 0.3978, 0.6871], ["O", 0.0049, 0.0491, 0.635], ["Si", 0.5041, 0.735, 0.8423], ["O", 0.7016, 0.2852, 0.731], ["O", 0.5061, 0.5244, 0.6292], ["Si", 0.2905, 0.5301, 0.7973], ["O", 0.4232, 0.7631, 0.6789], ["O", 0.9059, 0.2465, 0.8903], ["O", 0.3424, 0.6552, 0.6327], ["Si", 0.6421, 0.6547, 0.6425], ["O", 0.9868, 0.4786, 0.9602], ["O", 0.1264, 0.3042, 0.9613], ["O", 0.4467, 0.3273, 0.6768], ["O", 0.715, 0.4866, 0.7027], ["Si", 0.3576, 0.3426, 0.7568], ["Si", 0.1785, 0.692, 0.7608], ["Lu", 0.5967, 0.4522, 0.7998], ["O", 0.3293, 0.4773, 0.6786], ["O", 0.6289, 0.8967, 0.8399], ["Lu", 0.0003, 0.3379, 0.9347], ["O", 0.1008, 0.9443, 0.6745], ["O", 0.5719, 0.6011, 0.7262], ["O", 0.3198, 0.1633, 0.9625], ["Si", 0.2956, 0.1433, 0.8057], ["O", 0.6566, 0.4597, 0.8507], ["O", 0.9166, 0.0175, 0.6879], ["Si", 0.9398, 0.7269, 0.7944], ["O", 0.6487, 0.3768, 0.6345], ["O", 0.8338, 0.5875, 0.8133], ["O", 0.2589, 0.842, 0.6893], ["O", 0.6498, 0.3656, 0.9651], ["O", 0.5418, 0.0179, 0.9615], ["O", 0.8369, 0.763, 0.7099], ["Si", 0.3995, 0.9826, 0.7811], ["Si", 0.5209, 0.2694, 0.6551], ["O", 0.9141, 0.0068, 0.8464], ["O", 0.6166, 0.7893, 0.7625], ["Si", 0.6558, 0.3493, 0.9317], ["Si", 0.2918, 0.7258, 0.7039], ["Si", 0.5527, 0.7385, 0.7309], ["O", 0.046, 0.7014, 0.7753], ["O", 0.6358, 0.1556, 0.8711], ["Si", 0.7815, 0.8593, 0.7698], ["O", 0.1603, 0.3041, 0.871], ["O", 0.5148, 0.0041, 0.8037], ["Si", 0.0497, 0.0538, 0.6676], ["O", 0.2125, 0.8289, 0.961], ["O", 0.1792, 0.8259, 0.635], ["Si", 0.2784, 0.3675, 0.8937], ["O", 0.0021, 0.8528, 0.8169], ["O", 0.3068, 0.3235, 0.7242], ["O", 0.32, 0.8401, 0.7634], ["O", 0.3838, 0.705, 0.866], ["Si", 0.9914, 0.5235, 0.6671], ["O", 0.2647, 0.2119, 0.7774], ["O", 0.8098, 0.947, 0.7977], ["O", 0.5981, 0.6673, 0.8539], ["Si", 0.2162, 0.8449, 0.9272], ["Si", 0.2496, 0.5114, 0.6544], ["Si", 0.7682, 0.6504, 0.9336], ["Si", 0.5285, 0.4983, 0.8553], ["Si", 0.83, 0.9075, 0.7122], ["O", 0.825, 0.1433, 0.9615], ["Si", 0.6933, 0.6173, 0.7043], ["O", 0.9147, 0.651, 0.8674], ["O", 0.6145, 0.7936, 0.6355], ["O", 0.1667, 0.3875, 0.6327], ["Si", 0.0399, 0.9733, 0.841], ["O", 0.3731, 0.4788, 0.7734], ["O", 0.9982, 0.6697, 0.6734], ["Lu", 0.6359, 0.1865, 0.8271], ["O", 0.2831, 0.0077, 0.9178], ["O", 0.6069, 0.2294, 0.6783], ["O", 0.5193, 0.3608, 0.7565], ["O", 0.4423, 0.4408, 0.884], ["Si", 0.5989, 0.2609, 0.7575], ["O", 0.5015, 0.2577, 0.919], ["O", 0.3968, 0.7087, 0.727], ["O", 0.867, 0.4076, 0.8441], ["Si", 0.7848, 0.9968, 0.8278], ["O", 0.419, 0.6703, 0.8129], ["O", 0.4079, 0.6489, 0.9655], ["Si", 0.7251, 0.3462, 0.6993]]}, "definitions": "The barrier for holes is the channel's valence edge less the insulator's, and that for electrons is the insulator's conduction edge less the channel's. By our own rule, the glass's valence edge passes over one filled level for every 20 anions, which in oxides usually puts it 0.2 to 0.7 eV under the highest, and with nitrogen can put it further. Its conduction edge passes over up to as many empty levels that are spread over fewer than ten atoms.", "run_times": ["r²SCAN and HSE06 on the channel's crystal (4 atoms): 11 s on 16 vCPUs (Intel Xeon).", "melt, quench and vibrations of the glass with PET-MAD, 6 runs (115 atoms): 2,272 to 2,447 s each on 4 vCPUs (AMD EPYC).", "r²SCAN relaxation of the glass in the DFT code, 6 runs (115 atoms): 280 to 426 s each on 16 vCPUs (AMD EPYC, Intel Xeon).", "levels of the glass in the DFT code, once with HSE06 and twice with dielectric-dependent PBE0, 6 runs (115 atoms): 407 to 612 s each on 16 vCPUs (AMD EPYC, Intel Xeon).", "melt and quench of the insulator on the channel with PET-MAD, 10 runs (295 atoms): 1,513 to 5,399 s each on 16 vCPUs (AMD EPYC).", "r²SCAN relaxation of the stack in the DFT code, 10 runs (385 atoms): 357 to 681 s each on 16 vCPUs (AMD EPYC, Intel Xeon)."]}